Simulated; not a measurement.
{"formula": "Ca8Pt2Ga", "space_group": "C2/m", "property": "optical response and colour of a metal", "method": {"name": "r²SCAN", "program": "dft", "known_error": "In our tests on 21 metals, its reflectance near 633 nm missed the measured one by 4 percentage points in the median, but by 19 to 28 in copper, TiN and AuAl₂, and in an earlier test by 38 in VN."}, "notes": ["The spectrum is that of independent particles, without local fields or spin–orbit coupling. The free electrons' damping isn't calculated, but taken as 0.1 eV. The transitions between bands are smeared by 0.1 eV, and their lifetimes, which would smooth peaks and dips, are left out.", "A reflectance is a flat surface's at normal incidence, and the colour is that of its mirror reflection in daylight. They and ε are means over polarisations. The film is free-standing and has that mean ε, and the sunlight is AM1.5G. The sphere is far smaller than the wavelength, and a value for a range is a mean over photon energy.", "The lowest plasmon is taken as the first energy at which ε₁ rises through zero with an ε₂ under 2, or under 5 if that zero is sharp. The strongest peak of energy loss can lie far higher. Over 8 eV ε₁ often grazes zero, so the plasmon can be many eV wide, and another zero could have counted. Its energy hasn't been tested against measurement."], "structure": {"cell": {"a": 9.046, "b": 13.275, "c": 5.682, "beta": 103.89}, "sites": [["Ca", "4g", 0, 0.2395, 0], ["Ca", "4i", 0.3717, 0, 0.196], ["Ca", "8j", 0.1944, 0.1328, 0.5827], ["Pt", "4h", 0, 0.3155, 0.5], ["Ga", "2a", 0, 0, 0]], "relaxed_in": "r²SCAN", "starting_structure": "a calculated one from the Alexandria database"}, "values": {"unscreened_plasma_energy_of_free_electrons_eV": 2.46, "least_unscreened_plasma_energy_over_polarisations_eV": 2.28, "polarisation_of_plasmon_and_onset": "in the direction in which the crystal conducts best", "lowest_plasmon_eV": 10.18, "interband_onset_eV": null, "reflectance_percent": {"450 nm": 52, "550 nm": 56, "633 nm": 62, "650 nm": 63}, "permittivity_at_633_nm": {"ε1": -7.8, "ε2": 11}, "interband_ε2": {"0.5 eV": 52, "0.75 eV": 37, "1 eV": 33, "1.25 eV": 26, "1.5 eV": 21, "2 eV": 10, "3 eV": 4.3, "5 eV": 4.5}, "plasmonic_quality_−ε1/ε2_at_633_nm": 0.71, "colour_CIELAB": {"L*": 81, "a*": 0, "b*": 6, "C*": 6}, "sunlight_absorbed_by_an_opaque_piece_percent": 40, "daylight_through_a_10_nm_film_percent": 42, "width_of_hyperbolic_range_eV": 0.0, "absorption_of_a_small_sphere_in_water_um2_per_um3": {"400 to 700 nm": 39, "700 to 1350 nm": 6.2}, "mean_interband_ε2_from_800_to_2500_nm": 32}, "ground_state": {"method": "r²SCAN", "program": "dft", "energy_above_hull_meV_per_atom": 77, "magnetic_order": "none"}, "notes_on_the_results": {"notes": ["The free electrons' plasma energy is 2.46 eV (2.7 at 19° from a, 2.3 at 33° from c and 2.3 along b). The plasmon is given for light polarised in the direction in which the crystal conducts best. That polarisation's ε₁ first rises through zero at 3.79 eV, but with an ε₂ of 4.1 that is too damped to count as a plasmon. With such a loss a zero counts only if its width is under a fifth of its energy, and this one's width is 3.09 eV. The lowest zero that is sharp, or has little loss, is the plasmon at 10.18 eV.", "Up to 8 eV, the mean ε₂ of the transitions between bands has a local peak of 4.6 at 4.8 eV. For light polarised in the direction in which the crystal conducts best, the ε₂ of the transitions between bands is already over 1 at 0.3 eV, the lowest energy that is looked at, so no onset is given. A clear window, in which it stays under 1 just above the plasmon, is looked for only where the plasmon lies under 5 eV.", "At 633 nm, depending on the polarisation, the reflectance runs from 57 to 65%, a contrast of 8 points.", "The absorption of a small sphere of it in water has no strong, clear peak between 0.5 and 5 eV, but rises to 83 μm² per μm³ by 5 eV. The sphere's plasmon needs ε₁ near −3.5 and a small ε₂.", "From 3.60 eV to 4.96 eV, ε₁ is negative for one polarisation and positive for another, and that is the widest of several such stretches. But to count as hyperbolic it has to be larger in size than ε₂ in both, and no such range is 0.05 eV wide. Within that stretch it comes nearest at 4.16 eV, where ε is −1.3 + 3.8i at 4° from c and 1.2 + 4.2i along b."]}, "run_times": {"this_property": ["r²SCAN single point with independent-particle optics (11 atoms, 200 k-points, 100-point k-mesh for the optics, 206 bands, k·p interpolation between the k-points): 72 s on 16 vCPUs (AMD EPYC)."]}}